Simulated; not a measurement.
{"series": "Si2Cl6* → 2 SiCl3* on C54-TiSi₂(111)", "what_changes": "the layer that covers the face", "about": "These values are gathered from the members' own records, and the series may have further members that aren't given here. A pair of members is compared in the methods that have both. The methods disagree on it if two put it in opposite orders, each by more than any stated margin, and it's otherwise too close to tell if one is within that margin. Signs are counted likewise. A percentage is null where the mean size is within the margin. Agreement between methods doesn't show that they're right.", "quantities": [{"quantity": "the top above the free molecule, in eV", "methods_and_checks": ["Plane-wave PAW DFT. rev-vdW-DF2 made the structures and vibrations, from starts that learned potentials proposed, and r²SCAN+rVV10, optB88-vdW and RPBE are single points on those structures. optB88-vdW is close kin to rev-vdW-DF2, so their agreement shows little. RPBE has no dispersion, so it binds large fragments too weakly, to the slab and to each other. A star marks what is adsorbed. Energies are electronic, with no zero-point energy unless they say so. PET-MAD ran with D3 dispersion. A covered cell keeps its whole layer, and no barrier to getting through that is counted. Against 15 barriers of small molecules on Ru, Rh, Ir and NiAl, derived from measurements (three are those of functionals that match molecular beams, one of them RPBE), the mean absolute error was 0.41 eV (46% of the mean size) in rev-vdW-DF2, 0.50 (55%) in r²SCAN+rVV10, 0.35 (39%) in optB88-vdW and 0.16 (18%) in RPBE. On average rev-vdW-DF2 put the 7 from the gas 0.56 eV (77%) too low, the 5 splittings on the surface 0.29 eV (31%) too low and the 3 recombinations 0.28 eV (22%) too high. In rev-vdW-DF2, 29 differences between them of over 0.2 eV (0.87 on average) were 58% off, and 86% had the right sign. So rev-vdW-DF2 missed our pass mark (0.2 eV and 25%, with differences under 50% off and 85% right in sign). RPBE met it. Trends between faces are barely tested. No measured case had a halogen, a precursor or a large ligand, or was on Mo or a silicide. That check is of clean faces. Among spectators only two values were checked, water's binding among O on Ru and CO's barrier to burning among O on Rh (with 0.44 of a layer, against the measured 0.5), and the mean absolute error was 0.18 eV (20% of the mean size) in rev-vdW-DF2, 0.33 (37%) in r²SCAN+rVV10, 0.18 (21%) in optB88-vdW and 0.27 (30%) in RPBE. These are too few for a pass."], "members": [{"member": "none", "note": "On the lowest proposed path DFT couldn't converge this step's saddle, so the barrier is only an estimate, which may be too high or too low.", "rev-vdW-DF2": 0.33, "r²SCAN+rVV10": 0.7, "optB88-vdW": 0.21, "RPBE": 1.91}, {"member": "C6H6*, 3 in the cell, or 1.7 a nm² (C6H6 is benzene, C6H6)", "note": "On the lowest proposed path DFT couldn't converge this step's saddle, so the barrier is only an estimate, which may be too high or too low.", "r²SCAN+rVV10": 0.08, "optB88-vdW": -0.41, "RPBE": 1.72}, {"member": "(Cp)*, 6 in the cell, or 3.3 a nm² (Cp is cyclopentadienyl, C5H5)", "note": "On the lowest proposed path DFT couldn't converge this step's saddle, so the barrier is only an estimate, which may be too high or too low.", "rev-vdW-DF2": 1.69, "r²SCAN+rVV10": 2.03, "optB88-vdW": 1.4, "RPBE": 2.9}, {"member": "CH3CH(CH3)O*, 5 in the cell, or 3.7 a nm²", "note": "On the lowest proposed path DFT couldn't converge this step's saddle, so the barrier is only an estimate, which may be too high or too low. Its own record lists doubts. ", "rev-vdW-DF2": 1.29, "r²SCAN+rVV10": 1.48, "optB88-vdW": 1.0, "RPBE": 3.28}, {"member": "N(CH3)2*, 5 in the cell, or 3.7 a nm²", "note": "On the lowest proposed path DFT couldn't converge this step's saddle, so the barrier is only an estimate, which may be too high or too low.", "rev-vdW-DF2": 1.45, "r²SCAN+rVV10": 1.93, "optB88-vdW": 1.11, "RPBE": 2.67}, {"member": "CH3*, 12 in the cell, or 8.8 a nm²", "note": "On the lowest proposed path DFT couldn't converge this step's saddle, so the barrier is only an estimate, which may be too high or too low. Its own record lists doubts. ", "r²SCAN+rVV10": 4.24, "optB88-vdW": 4.19, "RPBE": 7.21}, {"member": "Si*, 12 in the cell, or 8.8 a nm²", "rev-vdW-DF2": 0.49, "r²SCAN+rVV10": 0.72, "optB88-vdW": 0.34, "RPBE": 2.05}]}]}